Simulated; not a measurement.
{"formula": "BaCaMgSbP", "space_group": "Cmc2_1", "property": "point defect", "of": {"defect": "Li on Ca's site"}, "method": {"name": "r²SCAN+rVV10 supercell at one k-point, searched from several starting structures in PBEsol, corrected for its size, and set against HSE06's band edges", "program": "VASP 6.6.1, with our DFT code for the band edges and the permittivity, and pydefect 0.10.1 for the correction", "known_error": "Twenty-four acceptors' levels were 0.26 eV from measured ones on average, and mostly too deep, and localised holes were up to 0.8 eV too deep; formation energies were 0.5 eV off for Schottky and Frenkel pairs, nearly all in halides, and a like calculation of neutral oxygen vacancies was 0.8 eV off."}, "notes": ["Charges from +1 to −1 were calculated, in a supercell of 50 atoms whose images lie 11.8 Å apart. There, at one mean-value k-point, away from Γ, VASP relaxed ten defect structures with PBEsol, and then, with r²SCAN+rVV10, the best at each charge that the defect held. A relaxation stops, often at its first step in the second functional, once it is predicted to gain under 4 meV more in the first or 8 meV in the second, and that gain is counted. One that runs out of steps may have up to 50 meV left. The size correction (after Kumagai and Oba) uses a static permittivity of 13.8 to 16.6 by axis.", "Only the nearest neighbours are listed, so longer bonds may be left out.", "The remaining notes are on the crystal's structure and ground state.", "Without spin–orbit coupling, a narrow gap in r²SCAN+rVV10 of a compound of Sb, Te, Hg or Tl can be too wide as well as too narrow."], "caution": "Some of these results are doubtful; see the notes after them.", "values": {"host_band_gap_eV": 1.3, "stable_charges": [0, -1], "further_charges_may_be_stable": true, "transition_levels": [{"charges": "0/-1", "above_valence_band_eV": 0.09, "below_conduction_band_eV": 1.21}], "formation_energy_with_fermi_level_at_valence_band_top_eV": {"0": 1.88, "-1": 1.97}, "formation_energy_with_fermi_level_in_mid_gap_eV": 1.32, "growth_for_these_energies": {"favours_the_defect": "most", "chemical_potentials_from_elements_at_0_K_eV": {"Li": -0.81, "Ca": -1.23}, "in_equilibrium_with": ["the phases into which the crystal would decompose, in its place", "solid BaCaMgP₂ from OQMD", "solid BaCaMgSb₂ (structure by analogy)", "solid Ba₅Sb₄ from the Materials Project", "solid BaCa₂Sb₂ (structure by analogy)", "solid LiBaSb from the Materials Project", "solid CaMg₂P₂ (structure by analogy)"]}, "unpaired_electrons": {"0": 1, "-1": 0}}, "structure": {"cell": {"a": 4.514, "b": 17.364, "c": 7.668}, "sites": [["Ba", "4a", 0, 0.2166, 0], ["Ca", "4a", 0, 0.0333, 0.3654], ["Mg", "4a", 0, 0.4073, 0.1951], ["Sb", "4a", 0, 0.4344, 0.5741], ["P", "4a", 0, 0.1574, 0.6087]], "relaxed_in": "r²SCAN+rVV10", "starting_structure": "a calculated one from the Open Quantum Materials Database"}, "ground_state": {"method": "r²SCAN+rVV10", "program": "our DFT code", "energy_above_hull_meV_per_atom": 21, "magnetic_order": "none"}, "notes_on_the_results": {"notes": ["Aligned by the mean electrostatic potential, HSE06's valence-band top lies 0.21 eV below r²SCAN+rVV10's, and its conduction-band bottom 0.09 eV above r²SCAN+rVV10's, whose gap is 1.00 eV with the supercell's settings. These values leave out spin–orbit coupling, which narrows the ground state's gap by 0.08 eV. Unless it is said below, a deep level stays put while those edges move, so its depth changes by that edge's shift.", "At the level (0/−1) the hole is localised on a pair of Sb that were 4.51 Å apart, though it is at the point of spreading. Its energy is taken from the orbital that it empties, in the distorted cell with that orbital filled, since r²SCAN would spread it out, and moves with the valence-band top from r²SCAN to HSE06. In our tests holes that spread this far over their neighbours came out 0.2 to 0.3 eV too deep in a cell of the usual size. So this acceptor may really be shallow. It isn't known whether the defect can turn positive, since no starting structure put a second hole into the first one's distortion.", "At a charge of −1, it has 1 P at 2.64 Å, 4 Sb at 3.27 to 3.33 Å and 2 Mg at 3.45 to 3.48 Å, where Ca had 1 P at 2.85 Å, 4 Sb at 3.22 to 3.26 Å and 2 Mg at 3.40 Å. At a charge of 0 the defect has the localised hole. It is shared by two Sb, which close from 4.51 to 4.22 Å and hold 30% and 27% of its orbital.", "These energies put the crystal 21 meV per atom above its competing phases of other formulas, which is within the functional's error, so it is taken as level with them, which narrows the chemical potentials' range or fixes them.", "These further numbers aren't settled. The distortion that traps the hole costs 0.38 eV, so that its light would peak at 0.82 eV."]}, "run_times": {"this_property": ["Our DFT code, r²SCAN single point, 2 runs (10 atoms): 9 s (36 k-points) and 18 s (160 k-points) on 4 vCPUs (AMD EPYC).", "Our DFT code, r²SCAN single point with band energies, 2 runs (10 atoms, 36 k-points): 15 s (bands at 17 k-points) and 26 s (bands at 62 k-points) on 4 vCPUs (AMD EPYC).", "Our DFT code, HSE06 single point with band energies (10 atoms, 48 k-points, bands at 1 k-point): 1.9 min on 16 vCPUs (Intel Xeon).", "Our DFT code, r²SCAN single point with band energies (10 atoms, 80 k-points, bands at 4 k-points): 23 s on 4 vCPUs (Intel Xeon).", "Our DFT code, r²SCAN DFPT Γ-point phonons, permittivity and Born charges with their ground state (10 atoms, 80 k-points, 270-point k-mesh for the density and further k-points of its own for the field's response): 2.5 min on 16 vCPUs (Intel Xeon).", "pydefect, finite-size charge corrections, 12 runs: 1 to 4 s each on 4 vCPUs (AMD EPYC), summing to 26 s.", "Its runs, timed or not, include those on the perfect crystal, and any on an element, but not those behind its hull of competing phases."]}}